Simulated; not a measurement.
{"property": "core-level binding energies and their shifts (XPS)", "surface": "hydroxylated monoclinic HfO₂(-111), with 2.3 terminal OH and 2.3 bridging OH per nm²", "species": "Ru(dmbd)(CO)3 (tricarbonyl(2,3-dimethylbutadiene)ruthenium), adsorbed whole. 2 of its O are each bonded to 1 Hf of the surface.", "structure_from": "r²SCAN+rVV10 in our DFT code relaxed it, after a search with a learned potential. It's the lowest structure found in which the adsorbate stays whole, and its reactions, which may lead lower, weren't searched for. In that functional it lies at -1.13 eV from the clean slab and the free adsorbate.", "series": ["Core levels after adsorption of compounds of Ru on hydroxylated monoclinic HfO₂(-111), with 2.3 terminal OH and 2.3 bridging OH per nm², changing the ligands", "Core levels after adsorption of Ru(dmbd)(CO)3 on hydroxylated crystalline oxides, changing the oxide", "Core levels after adsorption of Ru(dmbd)(CO)3 on the metals, nitrides and oxides that meet in selective deposition, changing the surface"], "slab": "The slab was cut from the bulk crystal, with 3 trilayers, of which the lowest is held. Water was split on it, at places that were sought with the learned potential PET-MAD and ranked in r²SCAN+rVV10. Its back has the same ending, which is held too. Here its cell has 22 H, 81 O, 36 Hf, Ru and 9 C in all, on 1.31 nm², which makes 0.76 of the added species per nm². A terminal OH can lean over to bridge two Hf at almost no change of energy, so an adsorbate can move it. On the like face of ZrO₂ every OH is bridging.", "definition": "A binding energy is the energy that takes one electron out of that atom's core shell, with the other electrons relaxed and the nuclei held, as in the main line of an X-ray photoelectron spectrum (XPS). It counts from the clean face's vacuum level, with the substrate's own lines held where they are on the clean face, as spectra are aligned in practice. A measured spectrum counts from the sample's Fermi level, and so lies several eV lower, so it's the distances between the lines here, the substrate's included, that compare with one. A shift is this line less the other, so that a positive one is a higher binding energy. Its initial-state part is the change in the depth of the shell's Kohn–Sham level without a hole, and its final-state part is the rest, which is negative where the hole is better screened. Satellites, multiplets and vibrations are left out.", "method": "Plane-wave PAW DFT in VASP 6.6.1, in r²SCAN, HSE06 and PBEsol, all on that one structure, with a cutoff of 450 eV, real-space projectors, Gaussian smearing of 0.05 eV, the Γ point, and the Coulomb kernel cut off across the vacuum. The PAW files are H, O, Hf_sv_GW, Ru and C. Each energy is the difference of two self-consistent total energies, with and without the hole (ΔSCF). The hole is spherical and has no spin, and the rest of the core is frozen. The runs have no spin. The electron leaves the slab. Our own classical correction turns the thin slab, with a hole in every cell, into a thick solid with one hole. It treats the hole as a charge in a layered dielectric (after Komsa and Pasquarello, Phys. Rev. Lett. 110, 095505, 2013), whose permittivity is the slab's own answer to a field in r²SCAN. With a hole the bands' fillings are held, with few or no empty bands, so VASP's warnings of too few bands and of their order are expected. The energy is minimised until a step gains under 3 meV, or for at most 16 steps (twice, if those still gain over 30), in PBEsol from the ground state's orbitals, and then in each other functional from the last one's. That aims at the state which grows out of the ground state, though where the hole pulls an empty level down, electrons can drift into it. Charges are Bader's, from critic2, and count the hole's own. They're only a rough guide to a shift, since a hole makes its atom's basin swell, and the border between two atoms of one element moves easily. So a species' gain of Bader electrons overstates what the hole draws from the slab, most of all where its atom is bonded to the surface. A bond here is a distance within about 0.4 Å of the sum of two covalent radii.", "scale": "The calculation gives only differences, so each functional is made to match one measured line of each element, which no shift depends on: Ru 3d5/2 at 280 eV from the Fermi level in ruthenium (as given by the X-Ray Data Booklet), with HSE06 made to match r²SCAN on RuCp2 gas instead; O 1s at 539.9 eV in H2O gas (as given by Ozaki et al., 2016); C 1s at 290.84 eV in CH4 gas (as given by Wang and Chong, 2025); Hf 4f7/2 at 14.2 eV from the Fermi level in hafnium (as given by the X-Ray Data Booklet), with HSE06 made to match r²SCAN on HfCl4 gas instead. ", "known_errors": "Our lab check was on OH, water and small molecules on oxides, half of them on TiO₂. r²SCAN missed 14 measured shifts between two lines of one element in one sample by 0.30 eV on average, or 11% of their mean size (HSE06 by 0.31 eV and PBEsol by 0.29 eV), and by 1.1 at most, and had the right sign in 14 of the 14 of 0.2 eV or more. It missed 4 distances between lines of unlike elements by 0.34 eV on average, or 0.16% (HSE06 by 0.26 eV and PBEsol by 0.53 eV), and by 0.5 at most. That met our own marks. It had no case like this one, with such a species on this sort of substrate, so these values' errors may be larger. A transition metal's own line in a compound is less sure: r²SCAN missed 6 measured shifts of Ti, Cr, Fe and Co between gases by 0.45 eV on average, or 18% (HSE06 by 0.30 eV). The scale of Ru and Hf is set in a metallic crystal, and carries over to other materials less well. On such scales r²SCAN's binding energies of gases were off from measurements by -0.1 to +0.1 eV for Sn, -1.2 to -0.3 eV for Ti, -1.1 to -0.3 eV for Cr, +0.3 to +0.4 eV for Fe and +0.2 to +0.9 eV for Co (at most 0.3%), and no other element was tested. A distance between such a line and another element's has that error too, and shifts between like compounds should be surer. On the molecules by which we chose the PAW files, r²SCAN's shifts differed on average from those of all-electron PySCF, whose whole core relaxes, by 0.34 eV for Ru (5%; 3 molecules; 0.07 eV in the final-state part alone), 0.03 eV for O (2%; 8 molecules; 0.05 eV in the final-state part alone), 0.05 eV for C (1%; 10 molecules; 0.03 eV in the final-state part alone) and 0.04 eV for Hf (2%; 3 molecules; 0.25 eV in the final-state part alone). In tests on a few insulators and semiconductors, a line moved by 0.03 eV on average and 0.16 at most with the holes twice as far apart, at the same coverage (21 holes, in PBEsol); by 0.03 eV on average and 0.10 at most with a thicker slab (9 holes, in PBEsol); by 0.01 eV on average and 0.08 at most with a finer k-mesh (15 holes, in PBEsol); by 0.03 eV on average and 0.13 at most with a cutoff of 600 eV and exact projectors (9 holes, in r²SCAN). Between our thin slabs of one compound, the distance of the substrate's own lines from each other varies by up to about 0.4 eV (0.7 in SrTiO₃). No shift of a surface species from a free molecule was checked against measurements, and such a one also has the error of the face's vacuum level. The lines are for this coverage, and include the field of the species in the other cells. In three PBEsol tests outside metals, a quarter of the coverage moved a line by 0.14 to 0.37 eV, or 14 to 27% of the species' change to the vacuum level. A line also depends on its structure: bonds 0.02 Å shorter moved one molecule's Hf 4f by 0.22 eV.", "substrate": {"about": "Its own lines are of a hole on one atom near the clean slab's middle, which is only 5 Å under its outermost atoms, moved by their initial-state shifts to the mean of that element's atoms there.", "binding_energy_eV": {"Hf 4f7/2": {"r²SCAN": 21.33, "HSE06": 21.31, "PBEsol": 20.97}, "O 1s": {"r²SCAN": 535.2, "HSE06": 535.2, "PBEsol": 535.35}}, "standard_deviation_of_those_atoms'_levels_in_r²SCAN_eV": {"Hf": 0.05, "O": 0.21}, "electronic_permittivity_in_the_slab's_middle_in_r²SCAN": 4.5, "change_of_the_vacuum_level_from_the_clean_face's_in_r²SCAN_eV": -0.7}, "lines": [{"line": "Ru 3d5/2", "atom": "Ru1", "which_is": "Ru in Ru(dmbd)(CO)3, bonded to 7 C", "atoms_like_it_with_itself": 1, "bond_lengths_ang": {"C": "1.89 to 2.23"}, "height_over_the_clean_face's_outermost_heavy_atom_ang": 2.8, "binding_energy_eV": {"r²SCAN": 287.48, "HSE06": 287.33, "PBEsol": 287.22}, "shifts": [{"from": "free Ru(dmbd)(CO)3's Ru bonded to 7 C", "eV": {"r²SCAN": 0.08, "HSE06": 0.07, "PBEsol": 0.0}, "initial-state_part_in_r²SCAN_eV": 0.97, "final-state_part_in_r²SCAN_eV": -0.89}], "in_r²SCAN": {"bader_charge_without_and_with_the_hole_e": [0.75, 0.37], "species'_gain_of_bader_electrons_with_the_hole": 0.08, "correction_for_the_hole's_images_already_included_eV": 3.02}}, {"line": "O 1s", "atom": "O2", "which_is": "O in Ru(dmbd)(CO)3, bonded to C, and to Hf of the surface", "atoms_like_it_with_itself": 2, "bond_lengths_ang": {"C": [1.16], "surface Hf": [2.53]}, "height_over_the_clean_face's_outermost_heavy_atom_ang": 0.8, "binding_energy_eV": {"r²SCAN": 539.19, "HSE06": 539.23, "PBEsol": 539.13}, "shifts": [{"from": "the substrate's own line", "eV": {"r²SCAN": 3.99, "HSE06": 4.04, "PBEsol": 3.78}, "initial-state_part_in_r²SCAN_eV": 3.31, "final-state_part_in_r²SCAN_eV": 0.68}, {"from": "free Ru(dmbd)(CO)3's O bonded to C", "eV": {"r²SCAN": 0.02, "HSE06": -0.01, "PBEsol": -0.06}, "initial-state_part_in_r²SCAN_eV": 1.08, "final-state_part_in_r²SCAN_eV": -1.06}], "in_r²SCAN": {"bader_charge_without_and_with_the_hole_e": [-1.21, -0.74], "species'_gain_of_bader_electrons_with_the_hole": 0.08, "correction_for_the_hole's_images_already_included_eV": 2.93}}, {"line": "C 1s", "atom": "C3", "which_is": "C in Ru(dmbd)(CO)3, bonded to O and Ru", "atoms_like_it_with_itself": 3, "bond_lengths_ang": {"O": [1.16], "Ru": [1.89]}, "height_over_the_clean_face's_outermost_heavy_atom_ang": 1.6, "doubt": "Its energy was slow to settle, probably as electrons drifted into a level that the hole pulls down. So every functional's value may include some or all of that transfer, and a measured line may be split, or lie higher. ", "binding_energy_eV": {"r²SCAN": 292.99, "HSE06": 293.43, "PBEsol": 292.89}, "shifts": [{"from": "free Ru(dmbd)(CO)3's C bonded to O and Ru", "eV": {"r²SCAN": -0.02, "HSE06": -0.01, "PBEsol": -0.11}, "initial-state_part_in_r²SCAN_eV": 1.16, "final-state_part_in_r²SCAN_eV": -1.18}], "in_r²SCAN": {"bader_charge_without_and_with_the_hole_e": [0.96, 0.38], "species'_gain_of_bader_electrons_with_the_hole": 0.11, "range_of_the_like_atoms'_initial-state_shifts_from_this_one_eV": [-0.24, 0.02], "correction_for_the_hole's_images_already_included_eV": 2.97}}, {"line": "O 1s", "atom": "O4", "which_is": "O in Ru(dmbd)(CO)3, bonded to C", "atoms_like_it_with_itself": 1, "bond_lengths_ang": {"C": [1.14]}, "height_over_the_clean_face's_outermost_heavy_atom_ang": 4.5, "binding_energy_eV": {"r²SCAN": 539.3, "HSE06": 539.36, "PBEsol": 539.24}, "shifts": [{"from": "the substrate's own line", "eV": {"r²SCAN": 4.09, "HSE06": 4.16, "PBEsol": 3.89}, "initial-state_part_in_r²SCAN_eV": 3.14, "final-state_part_in_r²SCAN_eV": 0.95}, {"from": "free Ru(dmbd)(CO)3's O bonded to C", "eV": {"r²SCAN": 0.15, "HSE06": 0.14, "PBEsol": 0.08}, "initial-state_part_in_r²SCAN_eV": 0.93, "final-state_part_in_r²SCAN_eV": -0.78}], "in_r²SCAN": {"bader_charge_without_and_with_the_hole_e": [-1.14, -0.68], "species'_gain_of_bader_electrons_with_the_hole": 0.07, "correction_for_the_hole's_images_already_included_eV": 3.1}}, {"line": "C 1s", "atom": "C5", "which_is": "C in Ru(dmbd)(CO)3, bonded to 3 C and Ru", "atoms_like_it_with_itself": 2, "bond_lengths_ang": {"C": [1.43, 1.44, 1.5], "Ru": [2.22]}, "height_over_the_clean_face's_outermost_heavy_atom_ang": 3.2, "binding_energy_eV": {"r²SCAN": 290.89, "HSE06": 290.94, "PBEsol": 290.94}, "shifts": [{"from": "free Ru(dmbd)(CO)3's C bonded to 3 C and Ru", "eV": {"r²SCAN": -0.13, "HSE06": -0.13, "PBEsol": -0.2}, "initial-state_part_in_r²SCAN_eV": 0.71, "final-state_part_in_r²SCAN_eV": -0.84}], "in_r²SCAN": {"bader_charge_without_and_with_the_hole_e": [-0.12, -1.2], "species'_gain_of_bader_electrons_with_the_hole": 0.07, "correction_for_the_hole's_images_already_included_eV": 3.03}}, {"line": "C 1s", "atom": "C6", "which_is": "C in Ru(dmbd)(CO)3, bonded to 2 H, C and Ru", "atoms_like_it_with_itself": 2, "bond_lengths_ang": {"H": [1.08, 1.08], "C": [1.44], "Ru": [2.21]}, "height_over_the_clean_face's_outermost_heavy_atom_ang": 4.3, "binding_energy_eV": {"r²SCAN": 289.81, "HSE06": 289.81, "PBEsol": 289.87}, "shifts": [{"from": "free Ru(dmbd)(CO)3's C bonded to 2 H, C and Ru", "eV": {"r²SCAN": -0.01, "HSE06": -0.01, "PBEsol": -0.09}, "initial-state_part_in_r²SCAN_eV": 0.8, "final-state_part_in_r²SCAN_eV": -0.81}], "in_r²SCAN": {"bader_charge_without_and_with_the_hole_e": [-0.2, -1.19], "species'_gain_of_bader_electrons_with_the_hole": 0.07, "correction_for_the_hole's_images_already_included_eV": 3.11}}, {"line": "C 1s", "atom": "C7", "which_is": "C in Ru(dmbd)(CO)3, bonded to 3 H and C", "atoms_like_it_with_itself": 2, "bond_lengths_ang": {"H": [1.09, 1.09, 1.1], "C": [1.5]}, "height_over_the_clean_face's_outermost_heavy_atom_ang": 2.1, "binding_energy_eV": {"r²SCAN": 290.29, "HSE06": 290.29, "PBEsol": 290.21}, "shifts": [{"from": "free Ru(dmbd)(CO)3's C bonded to 3 H and C", "eV": {"r²SCAN": -0.63, "HSE06": -0.62, "PBEsol": -0.7}, "initial-state_part_in_r²SCAN_eV": 0.35, "final-state_part_in_r²SCAN_eV": -0.98}], "in_r²SCAN": {"bader_charge_without_and_with_the_hole_e": [-0.03, -1.13], "species'_gain_of_bader_electrons_with_the_hole": 0.07, "range_of_the_like_atoms'_initial-state_shifts_from_this_one_eV": [0.0, 0.06], "correction_for_the_hole's_images_already_included_eV": 2.94}}, {"line": "Hf 4f7/2", "atom": "Hf8", "which_is": "surface Hf bonded to 6 O, and to O of the species", "atoms_like_it_with_itself": 2, "bond_lengths_ang": {"O": [2.0, 2.11, 2.13, 2.13, 2.15, 2.24], "species O": [2.48]}, "height_over_the_clean_face's_outermost_heavy_atom_ang": -1.9, "binding_energy_eV": {"r²SCAN": 21.48, "HSE06": 21.49, "PBEsol": 21.12}, "shifts": [{"from": "the substrate's own line", "eV": {"r²SCAN": 0.15, "HSE06": 0.18, "PBEsol": 0.15}, "initial-state_part_in_r²SCAN_eV": 0.12, "final-state_part_in_r²SCAN_eV": 0.03}], "in_r²SCAN": {"bader_charge_without_and_with_the_hole_e": [2.65, 2.79], "range_of_the_like_atoms'_initial-state_shifts_from_this_one_eV": [0.0, 0.12], "correction_for_the_hole's_images_already_included_eV": 2.49}}], "agreement_of_the_functionals": {"shifts_whose_sign_they_agree_on": 5, "shifts_whose_sign_they_disagree_on": 0, "other_shifts_within_0.1_eV_of_zero_in_one_or_more": 5, "their_mean_span": "0.11 eV, or 12% of the shifts' mean size"}, "clean_face's_top_atoms'_binding_energies_in_r²SCAN_eV": ["O bonded to H and Hf, 0.0 Å deep: 535.96", "Hf bonded to 7 O, 1.9 Å deep: 21.28", "Hf bonded to 7 O, 2.2 Å deep: 21.59", "O bonded to H and 2 Hf, 0.6 Å deep: 536.22", "O bonded to 3 Hf, 1.3 Å deep: 534.75", "O bonded to 3 Hf, 1.2 Å deep: 535.15", "Hf bonded to 6 O, 1.9 Å deep: 21.52", "O bonded to 4 Hf, 2.8 Å deep: 535.51", "O bonded to 3 Hf, 2.0 Å deep: 534.75", "O bonded to 3 Hf, 1.7 Å deep: 535.11", "O bonded to 3 Hf, 3.2 Å deep: 535.19"], "structure": {"about": "In Å, with z along the outward normal. The atoms with lines are numbered, and the rest of the species and the slab's nearest atoms follow.", "cell_ang": [[11.87, 0.0, 0.0], [-4.945, 11.033, 0.0], [0.0, 0.0, 27.0]], "atoms": ["Ru1 0.00 0.00 0.00", "O2 -0.79 2.17 -1.98", "C3 -0.49 1.39 -1.18", "O4 -2.55 -0.37 1.66", "C5 2.10 -0.62 0.35", "C6 1.02 1.22 1.53", "C7 3.00 -1.21 -0.69", "Hf8 -0.82 -1.88 -4.70", "C 1.23 -1.45 1.14", "C 2.00 0.79 0.57", "C 2.82 1.78 -0.19", "H 1.19 -2.49 0.87", "H 1.09 -1.25 2.19", "H 2.60 -2.17 -1.03", "H 3.13 -0.57 -1.56", "H 3.99 -1.39 -0.25", "H 3.09 1.43 -1.18", "H 3.75 1.98 0.37", "H 2.29 2.73 -0.30", "H 0.83 2.29 1.58", "H 0.93 0.71 2.48", "C -0.29 -1.23 -1.40", "O -0.44 -1.99 -2.25", "C -1.61 -0.23 1.03", "O -0.76 -2.09 -6.69", "O 1.22 -1.30 -4.57", "O 0.30 -3.69 -4.78", "O -2.06 -3.46 -4.00", "O -1.24 0.16 -4.16", "O -2.88 -1.43 -5.45", "H 2.92 -3.91 -2.41", "H 1.94 2.07 -3.08", "O 2.06 -3.77 -2.82", "H 3.52 3.60 -2.33", "Hf -0.31 2.08 -4.46", "O 2.69 3.64 -2.81", "O 4.23 0.26 -3.97", "O -1.39 3.99 -4.01", "O 1.44 1.30 -3.46", "H -2.81 -0.09 -2.26", "Hf 2.28 -3.15 -4.76", "Hf -2.54 -1.29 -7.55", "Hf -3.84 -3.41 -5.05", "Hf -0.96 -5.29 -4.52", "Hf -3.31 0.53 -4.75"]}, "run_times": ["the ground state of a slab in VASP, in PBEsol and then r²SCAN and then HSE06, with its answer to a field (149 atoms): 4,696 s on 16 vCPUs (AMD EPYC).", "a core hole of a slab in VASP, in PBEsol and then r²SCAN and then HSE06, 8 runs (149 atoms): 1,979 to 2,904 s each on 16 vCPUs (AMD EPYC, Intel Xeon)."]}